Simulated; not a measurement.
{"formula": "Ag3Ni(PO4)2", "space_group": "C2/m", "property": "relaxed structure and formation energy", "method": {"name": "r²SCAN+U (U = 2.4 eV on Ni)", "program": "dft", "known_error": "On oxides and halides with a U in our tests, it missed measured formation enthalpies by 0.03 eV per atom and volumes by 1% on average. Its competing phases and elements may have used one too. Put on one zero, their energies agreed within 0.13 meV per atom in nine of ten, but about one magnetic run in fifty ended in another state."}, "notes": ["A learned potential took the relaxation's first steps, and DFT finished it. No distortion of lower symmetry was looked for, except any that an order of spins or orbitals brings, so the crystal may be unstable against one.", "The hull is built from a list of measured and predicted phases of these elements, in the same method. Most of those were relaxed by a learned potential and then loosely by DFT, which in a few left the potential's cell as it was.", "The energies of the metals with a U, and of O₂, F₂ and Cl₂, each have a shift that is fitted to measured formation enthalpies.", "The states at the Fermi level are averaged over about 0.1 eV.", "A label such as Ag1 counts that element's sites, in the structure's order.", "The formation energy is relative to fcc Ag, Ni's fitted energy, black P (measured enthalpies usually start from red P or else from white P, which lies higher) and O₂'s fitted energy.", "Our list of phases has no other structure of this formula, so none was compared.", "r²SCAN+U can choose the wrong magnetic order, or give one to a crystal that really has none."], "caution": "Some of these results are doubtful; see the notes after them.", "structure": {"cell": {"a": 8.725, "b": 5.494, "c": 6.843, "beta": 94.24}, "sites": [["Ag", "2a", 0, 0, 0], ["Ag", "4i", 0.3157, 0, 0.7695], ["Ni", "2c", 0, 0, 0.5], ["P", "4i", 0.3406, 0, 0.2794], ["O", "4i", 0.2287, 0, 0.4408], ["O", "4i", 0.2463, 0, 0.0784], ["O", "8j", 0.0545, 0.2711, 0.71]], "relaxed_in": "r²SCAN+U (U = 2.4 eV on Ni)", "before_relaxation": {"source": "a calculated one, made by putting other elements into a structure from the Materials Project or the Crystallography Open Database and relaxing it with the learned potential PET-OMat", "space_group": "C2/m", "cell": {"a": 8.784, "b": 5.613, "c": 6.925, "beta": 94.08}, "sites": [["Ag", "2a", 0, 0, 0], ["Ag", "4i", 0.3159, 0, 0.7693], ["Ni", "2c", 0, 0, 0.5], ["P", "4i", 0.34, 0, 0.2799], ["O", "4i", 0.2282, 0, 0.4416], ["O", "4i", 0.2469, 0, 0.0794], ["O", "8j", 0.0547, 0.2736, 0.7087]]}}, "values": {"formation_energy_eV_per_atom": -1.556, "energy_above_hull_meV_per_atom": 21, "band_gap_eV": 0.0, "states_at_fermi_level_per_eV_per_atom": 0.26, "unenhanced_sommerfeld_coefficient_mJ_per_K2_per_mol_of_atoms": 0.62, "density_g_per_cm3": 5.81, "volume_Å3_per_atom": 11.68, "magnetic_order": "ferromagnetic", "kind_of_order_is_decided_in_this_method": true, "net_moment_μB_per_formula_unit": 1.02, "dimensions_of_bonding": 3, "is_polar": false, "nearest_neighbours_Å": {"P–O": 1.53, "Ni–O": 2.07, "Ag–O": 2.18}, "neighbours": {"Ag1": "6 O (2 at 2.18 and 4 at 2.55 Å, the nearest two 180° apart) [AgO₆ octahedron, uneven bonds, angles 71 to 109°]", "Ag2": "6 O at 2.24 to 2.73 Å [2 more O at 3.00 Å]", "Ni": "6 O (2 at 2.07 and 4 at 2.10 Å) [NiO₆ octahedron]", "P": "4 O (1 at 1.53 and 3 at 1.55 Å)", "O1": "1 P at 1.53 Å, 1 Ni at 2.07 Å (P–O–Ni 145°) and 1 Ag at 2.32 Å", "O2": "1 P at 1.55 Å and 2 Ag at 2.18 and 2.24 Å", "O3": "1 P at 1.55 Å, 1 Ni at 2.10 Å (P–O–Ni 135°) and 3 Ag (1 at 2.49, 1 at 2.55 and 1 at 2.73 Å)"}, "shortest_distances_of_other_pairs_Å": {"Ag–P": 3.04, "Ag–Ni": 3.2, "Ag–Ag": 3.27}, "lowest_mixture_of_other_formulas": [{"formula": "Ag2PO4", "space_group": "Fddd", "share_of_atoms": 0.5, "formation_energy_eV_per_atom": -1.42, "structure_is_by_analogy": true}, {"formula": "Ni3(PO4)2", "space_group": "P2_1/c", "share_of_atoms": 0.309, "formation_energy_eV_per_atom": -1.996, "structure_is_from": "the Materials Project"}, {"formula": "Ag3PO4", "space_group": "C2/c", "share_of_atoms": 0.191, "formation_energy_eV_per_atom": -1.308, "structure_is_by_analogy": true}], "energy_above_that_mixture_meV_per_atom": 21}, "notes_on_the_results": {"notes": ["In a separate calculation of its elastic constants at 0 K, a strain lowered the structure's energy, so it came out mechanically unstable. These values are for it undistorted.", "The Ag₃PO₄ in the mixture lies 12 meV per atom below a measured form, which is in space group P-43n (COD 1007043).", "Occupations of the d shells' natural orbitals, out of 1 for each spin, with U = 2.4 eV on Ni: Ni, majority 1.00 × 3, 0.99 × 2 and minority 1.00 × 3, 0.11 × 2.", "The electrons with a U may settle in several states, and this is the lowest that a search found in this cell.", "Its Fermi level lies about 0.4 eV below a gap of about 2.1 eV, with 1 hole between them for every 14 atoms.", "The crystal comes out as a metal with its U, which suits insulators: a U favours moments, and an order of charges or orbitals that would open a gap can be missed."]}, "run_times": {"relaxation_and_ground_state": ["The learned potential PET-OMat, first guess at the structure, which DFT may not use (14 atoms): 11 s on 4 vCPUs (Intel Xeon).", "r²SCAN+U single point, 5 runs (14 atoms): from 8 s (36 k-points, spin-polarised, light settings) to 19 s (60 k-points, spin-polarised) on 4 vCPUs (AMD EPYC), summing to 66 s.", "r²SCAN+U single point, 17 runs (spin-polarised): from 10 s (14 atoms, 180 k-points, light settings) to 38 s (28 atoms, 288 k-points) on 16 vCPUs (AMD EPYC), summing to 5.3 min.", "r²SCAN+U search for the lowest filling of the orbitals, 2 runs (14 atoms, 18 k-points, spin-polarised, light settings): 10 to 23 s each on 4 vCPUs (AMD EPYC).", "r²SCAN+U relaxation, 2 runs (spin-polarised, 7 steps): 28 s (14 atoms, 245 k-points) and 88 s (28 atoms, 288 k-points) on 16 vCPUs (AMD EPYC).", "r²SCAN+U single point with band energies, 2 runs (14 atoms, 576 k-points, spin-polarised): 25 s (bands at 14 k-points) and 43 s (bands at 369 k-points) on 16 vCPUs (AMD EPYC).", "Together these used 2.3 vCPU-hours."]}}